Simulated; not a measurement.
{"formula": "SrLuCuS3", "space_group": "Cmcm", "property": "effective masses", "method": {"name": "r²SCAN without spin–orbit coupling or phonons, as the bare bands' conductivity masses, averaged over each edge's carriers at 300 K", "program": "The DFT code and BoltzTraP2 26.3.1", "known_error": "In our tests against HSE06 with spin–orbit coupling, r²SCAN's mean masses were 8% off for the electrons of 12 semiconductors and 13% off for the holes of nine, which were mostly too light."}, "notes": ["A carrier's mass is the harmonic mean over directions.", "The distance to the next band is the least at one k-point, among the states within 0.1 eV of the edge.", "Coordinates of k are in the reciprocal axes of the conventional cell.", "The remaining notes are on the crystal's structure and ground state.", "r²SCAN puts Cu's and Ag's filled d levels too high, so such a compound's gap is typically 0.6 to 1.1 eV too narrow, and can close."], "values": {"electron_mass_mₑ": 0.59, "electron_masses_by_direction_mₑ": {"along a": 0.35, "along b": 0.82, "along c": 0.96}, "electron_density_of_states_mass_mₑ": 0.64, "effective_density_of_conduction_states_at_300_K_per_cm3": 1.3e+19, "conduction_bottom_at": "zone-boundary point k = (0, 1, 0)", "distance_to_the_next_conduction_band_eV": 0.5, "hole_mass_mₑ": 0.99, "hole_masses_by_direction_mₑ": {"along a": 0.54, "along c": 1.3, "along b": 2.4}, "hole_density_of_states_mass_mₑ": 1.2, "effective_density_of_valence_states_at_300_K_per_cm3": 3.1e+19, "valence_top_at": "Γ", "distance_to_the_next_valence_band_eV": 0.0}, "structure": {"cell": {"a": 3.889, "b": 12.977, "c": 10.01}, "sites": [["Sr", "4c", 0, 0.2518, 0.25], ["Lu", "4a", 0, 0, 0], ["Cu", "4c", 0, 0.5283, 0.25], ["S", "4c", 0, 0.9256, 0.25], ["S", "8f", 0, 0.3653, 0.5648]], "relaxed_in": "r²SCAN", "starting_structure": "a measured one from the Crystallography Open Database"}, "ground_state": {"method": "r²SCAN", "program": "dft", "energy_above_hull_meV_per_atom": 0, "magnetic_order": "none"}, "notes_on_the_results": {"notes": ["The remaining notes are on the crystal's structure and ground state.", "An estimate puts this formula's other structure higher. It rests on a stored DFT result in the DFT code's r²SCAN+rVV10, shifted by a fit to the scale of the DFT code's r²SCAN. Only the shift depends on a structure that a learned potential relaxed."]}, "run_times": {"this_property": ["r²SCAN single point with band energies, 2 runs (12 atoms, 48 k-points): 7 s (bands at 6 k-points) and 17 s (bands at 50 k-points) on 4 vCPUs (AMD EPYC).", "r²SCAN single point with band energies, 4 runs (12 atoms, 48 k-points): from 9 s (bands at 121 k-points) to 16 s (bands at 320 k-points) on 16 vCPUs (AMD EPYC), summing to 56 s.", "BoltzTraP2, band interpolation and Boltzmann transport (12 atoms, 6 bands, 384 irreducible k-points): 11 s on 4 vCPUs (Intel Xeon).", "Together these used 17 vCPU-minutes."]}}